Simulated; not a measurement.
{"formula": "CeAuBr6", "space_group": "C2/m", "property": "orbital make-up of the electronic states", "method": {"name": "r²SCAN+rVV10, with Löwdin's projections of the states", "program": "our DFT code", "known_error": "In our tests on 61 crystals, our DFT code and VASP agreed within 0.05 eV on a centre and 1 point on a share nine times in ten, but another choice of orbitals often changes a share by 10 to 60% of itself, and typically moves a centre by 0.1 eV, or by 0.3 for an early metal's d and 0.7 for a metal's p."}, "notes": ["Our DFT code projects the states on free atoms' orbitals, made orthogonal by Löwdin's method, and our own script averages over energy, so counts and shares are approximate.", "A shell's centre is the mean energy of the middle 80% of its filled states, over all its element's atoms, and its marks are the means around their 10% and 90% points. Its count includes its share of the bonds, so a formally empty shell has one too.", "Energies are from the valence-band top, and states are counted down to −12 eV, or −17 for Ce 5d and Br 4p. A shell may have gaps between its marks, so its centre is a mean and needn't be a level. Weight in a distant band can pull a mark far out, and the centre too.", "The shares of the highest filled and the lowest empty state are means over any states that are degenerate with them. Those within 0.3 eV can differ, since a flatter band nearby can outweigh that state.", "The rest of the states lies in shells that aren't named, such as most elements' outer s, or in no orbital, as between the atoms. Most metals' empty p shells aren't projected on, so their neighbours' counts and shares take in part of that weight.", "The d shell of Ce is wide enough to take in part of the neighbours' states, so its weight in the filled states can be too high.", "These states are calculated without spin–orbit coupling, which would split Au 5d, Br 4p and Ce 4f.", "The remaining notes are on the crystal's structure and ground state.", "r²SCAN leaves the 4f electron of trivalent Ce at the Fermi level, which can make an insulator a metal. A partly filled 4f shell has several states in r²SCAN, and a calculation can end in one that is up to 0.1 eV per atom above the lowest.", "Without a U, the gap in r²SCAN+rVV10 of a compound with moments on an open d shell can be several times too narrow.", "r²SCAN+rVV10 can choose the wrong magnetic order, or give one to a crystal that really has none."], "caution": "The crystal's structure or ground state is in some doubt; see the notes after the results.", "structure": {"cell": {"a": 6.876, "b": 11.236, "c": 6.899, "beta": 99.72}, "sites": [["Ce", "2a", 0, 0, 0], ["Au", "2c", 0, 0, 0.5], ["Br", "4i", 0.3567, 0, 0.2379], ["Br", "8j", 0.1414, 0.1657, 0.7417]], "relaxed_in": "r²SCAN+rVV10", "starting_structure": "a calculated one from the Alexandria database"}, "values": {"filled_shells": {"Ce 5d": {"electrons_per_atom": 2.0, "centre_eV": null, "lower_mark_eV": null, "upper_mark_eV": -1.8}, "Ce 4f": {"electrons_per_atom": 1.0, "centre_eV": -1.46, "lower_mark_eV": -2.5, "upper_mark_eV": -0.3}, "Au 5d": {"electrons_per_atom": 9.4, "centre_eV": -3.93, "lower_mark_eV": -5.4, "upper_mark_eV": -1.7}, "Br 4p": {"electrons_per_atom": 5.2, "centre_eV": -2.4, "lower_mark_eV": -4.3, "upper_mark_eV": -1.2}}, "shares_within_0.3_eV_of_the_valence_band_top_percent": {"Br 4p": 59, "Au 5d": 23, "Ce 4f": 16, "Ce 5d": 1, "the rest": 1}, "shares_within_0.3_eV_of_the_conduction_band_bottom_percent": {"Ce 4f": 76, "Br 4p": 16, "Au 5d": 7, "the rest": 1}, "shares_of_the_highest_filled_state_percent": {"Br 4p": 72, "Au 5d": 26, "Ce 5d": 1, "the rest": 1}, "shares_of_the_lowest_empty_state_percent": {"Br 4p": 43, "Ce 4f": 29, "Au 5d": 26, "the rest": 2}}, "ground_state": {"method": "r²SCAN+rVV10", "program": "our DFT code", "energy_above_hull_meV_per_atom": 90, "magnetic_order": "antiferromagnetic"}, "notes_on_the_results": {"notes": ["Part of Ce 5d lies far down, among the s bands, which pull its lower mark down to −14.6 eV, and can pull its centre too, which comes out at −4.26 eV, so neither is given as a value.", "The remaining notes are on the crystal's structure and ground state.", "Its Ce comes out tetravalent, with no moment, which is doubtful in a compound without N, O, F or Cl: in our tests Ce was trivalent in all 30 such compounds that had a gap and a measured structure, though most of their formulas ask for that. So the real crystal, if it exists, may have moments on Ce, and then a narrower gap or none, whatever the method's usual error."]}, "run_times": {"this_property": ["Our DFT code, r²SCAN+rVV10 single point with density of states (16 atoms, 75 k-points, 320-point k-mesh for the density of states, spin-polarised): 2.1 min on 16 vCPUs (Intel Xeon)."]}}